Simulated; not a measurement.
{"formula": "Bi3ScS6", "space_group": "P2_1/m", "property": "Seebeck coefficient against doping and temperature", "of": {"carriers": "electrons"}, "method": {"name": "Boltzmann equation at a constant relaxation time, on r²SCAN's bands with spin–orbit coupling and without rVV10", "program": "The DFT code and BoltzTraP2 26.3.1", "known_error": "In our tests on 18 doped crystals with gaps under 1 eV in r²SCAN, it missed 76 measured coefficients by 24 μV/K in the median, and nine in ten by under 100. Our checks add no k-points between the lines that a note describes, so a value can occasionally be off by several times what they show, above all where many bands cross near an edge, as in a supercell."}, "notes": ["Each mass is that of one parabolic band with as many electrons and the same conductivity or Seebeck coefficient. Those are of the electrons alone, and count the undoped crystal's own among them.", "The values without an axis are for grains of all orientations side by side. In so low a symmetry the axes are the conductivity's principal ones, which are found anew at each doping and temperature.", "While one sign of carrier conducts, the coefficient depends on how the relaxation time changes with energy, and not on its length. The second set of values has scattering in proportion to the density of states, which in doped crystals missed measurements by more, nearly always falling short, and sometimes had the wrong sign.", "The highest power factor is sought among the dopings of 10¹⁷ to 10²¹ per cm³ that give the coefficient the carriers' own sign, and leave the Fermi level within 0.5 eV of the gap.", "Doping only moves the Fermi level in the static crystal's bands, which is crude at 10²¹ per cm³. Phonon drag and polarons are left out, and whether the crystal can be so doped or so heated isn't calculated.", "The remaining notes are on the crystal's structure and ground state.", "Without spin–orbit coupling, the gap in r²SCAN+rVV10 of a compound of Pb, Bi or Po can be far wider than the real one, as it is in PbTe and Bi₂Te₃.", "With spin–orbit coupling a gap in r²SCAN+rVV10 is usually too narrow, so it needn't be nearer the real one than the gap without."], "caution": "Some of these results are doubtful; see the notes after them.", "structure": {"cell": {"a": 11.272, "b": 3.857, "c": 11.419, "beta": 103.52}, "sites": [["Bi", "2e", 0.088, 0.25, 0.1649], ["Bi", "2e", 0.3464, 0.25, 0.9143], ["Bi", "2e", 0.8039, 0.25, 0.5087], ["Sc", "2e", 0.4669, 0.25, 0.3221], ["S", "2e", 0.0372, 0.25, 0.3814], ["S", "2e", 0.0751, 0.25, 0.8961], ["S", "2e", 0.4037, 0.25, 0.5437], ["S", "2e", 0.5658, 0.25, 0.8749], ["S", "2e", 0.6855, 0.25, 0.2462], ["S", "2e", 0.7151, 0.25, 0.7014]], "relaxed_in": "r²SCAN+rVV10", "starting_structure": "a calculated one from the Alexandria database"}, "values": {"net_doping_per_cm3": [1e+18, 1e+19, 1e+20, 1e+21], "seebeck_coefficient_microvolt_per_K": {"300 K": [-474, -282, -126, -13], "600 K": [-574, -381, -194, -33], "900 K": [-271, -411, -232, -54]}, "seebeck_coefficient_with_scattering_by_density_of_states_microvolt_per_K": {"300 K": [-395, -204, -60, -4], "600 K": [-501, -307, -130, -8], "900 K": [-311, -356, -177, -22]}, "seebeck_coefficient_by_axis_microvolt_per_K": {"best conducting": {"300 K": [-478, -286, -130, 3], "600 K": [-575, -380, -190, -12], "900 K": [-421, -411, -222, -30]}, "second": {"300 K": [-478, -288, -143, -28], "600 K": [-595, -405, -219, -52], "900 K": [-121, -426, -259, -76]}, "third": {"300 K": [-455, -261, -90, -36], "600 K": [-541, -350, -166, -68], "900 K": [-88, -385, -225, -90]}}, "conductivity_over_relaxation_time_1e18_per_ohm_m_s": {"300 K": [0.036, 0.35, 3.0, 15], "600 K": [0.028, 0.27, 2.5, 14], "900 K": [0.056, 0.22, 2.0, 12]}, "conductivity_over_relaxation_time_by_axis_1e18_per_ohm_m_s": {"best conducting": {"300 K": [0.065, 0.64, 5.7, 24], "600 K": [0.051, 0.51, 4.7, 22], "900 K": [0.088, 0.4, 3.7, 19]}, "second": {"300 K": [0.021, 0.21, 1.9, 15], "600 K": [0.019, 0.19, 1.8, 14], "900 K": [0.051, 0.17, 1.6, 13]}, "third": {"300 K": [0.021, 0.2, 1.4, 5.3], "600 K": [0.013, 0.13, 1.0, 5.2], "900 K": [0.03, 0.095, 0.81, 5.1]}}, "undoped_seebeck_coefficient_microvolt_per_K": {"600 K": -171, "900 K": -114}, "undoped_seebeck_coefficient_with_scattering_by_density_of_states_microvolt_per_K": {"600 K": -298, "900 K": -200}, "undoped_seebeck_coefficient_by_axis_microvolt_per_K": {"best conducting": {"600 K": -451, "900 K": -336}, "second": {"600 K": 75, "900 K": 75}, "third": {"600 K": 113, "900 K": 88}}, "undoped_conductivity_over_relaxation_time_1e18_per_ohm_m_s": {"600 K": 0.0025, "900 K": 0.049}, "undoped_conductivity_over_relaxation_time_by_axis_1e18_per_ohm_m_s": {"best conducting": {"600 K": 0.0036, "900 K": 0.069}, "second": {"600 K": 0.0022, "900 K": 0.05}, "third": {"600 K": 0.0016, "900 K": 0.029}}, "undoped_carriers_of_each_sign_per_cm3": {"600 K": 5.4e+16, "900 K": 1.4e+18}, "fermi_level_above_the_conduction_band_bottom_eV": {"300 K": [-0.07, -0.01, 0.08, 0.28], "600 K": [-0.22, -0.1, 0.04, 0.27], "900 K": [-0.34, -0.21, -0.02, 0.26]}, "conductivity_mass_in_electron_masses": {"300 K": [0.79, 0.81, 0.93, 1.9], "600 K": [1.0, 1.0, 1.1, 2.1], "900 K": [1.3, 1.3, 1.4, 2.3]}, "seebeck_mass_in_electron_masses": {"300 K": [0.86, 0.88, 1.0, 0.42], "600 K": [0.96, 0.97, 0.98, 0.55], "900 K": [0.92, 0.92, 0.91, 0.61]}, "highest_power_factor_over_relaxation_time_1e10_W_per_m_K2_s": {"300 K": 4.8, "600 K": 9.6, "900 K": 12}, "doping_at_that_power_factor_per_cm3": {"300 K": 1e+20, "600 K": 1e+20, "900 K": 2e+20}, "seebeck_coefficient_at_that_power_factor_microvolt_per_K": {"300 K": -122, "600 K": -168, "900 K": -182}, "gap_of_these_bands_eV": 0.77}, "ground_state": {"method": "r²SCAN+rVV10", "program": "dft", "energy_above_hull_meV_per_atom": 84, "magnetic_order": "none"}, "notes_on_the_results": {"notes": ["The undoped crystal's own electrons and holes change the coefficient by 10 μV/K or more up to 10¹⁹ per cm³ at 900 K, and the second set's often at heavier doping and lower temperature too. Those values hang on the gap, and on giving electrons and holes the same relaxation time. r²SCAN usually makes a gap too narrow. HSE06 gives these bands a gap of 1.07 eV.", "The bands have a gap of 0.77 eV, against a gap of 1.20 eV without spin–orbit coupling.", "Within 0.3 eV of their bottom, the conduction bands have minima at the zone-boundary point k = (0, 0, 0.5) (one valley). Here k is in the reciprocal axes of the conventional cell. Valleys with a barrier of under 15 meV between them count as one. Where two bands cross, the interpolation can make the crossing look like a valley.", "The sums count the calculated bands' states within 1.2 eV of the band edges, with BoltzTraP2's limit on the Fermi function's argument (fd._FD_XMAX) set to 60. For the second set, our script finds the mean squared velocity at each energy in bins of 0.005 meV, on up to eight randomly shifted k-meshes.", "BoltzTraP2 interpolated the bands from 514 k-points that symmetry leaves distinct, and misses further points near the edges by about 1 meV. The crystal's lattice planes lie up to 11.1 Å apart, so each k-point near a band edge was put on a line of 12 across the zone, at right angles to those planes. As a check, the sums were repeated with lines of half as many, and with a Fourier series that is smoother from one line to the next, each time with other random shifts. That changes the given tables of Seebeck coefficients and conductivities by 2% or less, with a coefficient's size taken as at least 86 μV/K and at most 500.", "The undoped values hang on the gap, and the coefficient above all on the assumption that electrons and holes have the same relaxation time. At 600 K they hold only for a perfect crystal, since a real one's defects can outnumber so few carriers. At 300 K so few carriers cross the gap that they aren't given."]}, "run_times": {"this_property": ["r²SCAN single point (20 atoms, 20 k-points): 15 s on 4 vCPUs (AMD EPYC).", "r²SCAN single point (20 atoms, 90 k-points): 12 s on 16 vCPUs (AMD EPYC).", "r²SCAN single point with band energies, 2 runs (20 atoms, 20 k-points): 16 s (bands at 33 k-points) and 17 s (bands at 73 k-points) on 16 vCPUs.", "r²SCAN+SOC single point with band energies, 3 runs (20 atoms, 20 k-points): from 37 s (bands at 58 k-points) to 2.5 min (bands at 112 k-points) on 16 vCPUs, summing to 4.1 min.", "r²SCAN+SOC single point with band energies, 2 runs (20 atoms, 20 k-points, bands at 178 k-points): 2.2 to 4.4 min each on 16 vCPUs (Intel Xeon).", "BoltzTraP2, band interpolation and Boltzmann transport, 3 runs (20 atoms, 15 bands): from 6 s (415 irreducible k-points) to 10 s (514 irreducible k-points) on 4 vCPUs (AMD EPYC), summing to 23 s.", "BoltzTraP2, band interpolation and search for valleys (20 atoms, 15 bands, 164 irreducible k-points): 2 s on 4 vCPUs (AMD EPYC).", "Together these used 3.1 vCPU-hours."]}}